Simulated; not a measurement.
{"step": "Rh(acac)3* + H* → Rh(acac)2* + Hacac*", "covered_by": "H*, 18 in the cell, or 10.1 a nm²", "abbreviations": {"Hacac": "acetylacetone (enol), C5H8O2", "acac": "acetylacetonate, C5H7O2"}, "face": "Rh(211)", "about": "Part of a network of reactions for the thermal atomic layer deposition of Rh on itself. The slab was cut from the crystal at rev-vdW-DF2's lattice (a = 3.811 Å), and is 8.4 Å thick, with its lowest 50% of atoms held. It has (111) terraces three atoms wide, between (100) steps. In rev-vdW-DF2's tests of this slab with Cl, CO and an adatom, a finer k-mesh than the energies' moved an energy of adsorption by up to 0.02 eV (1.3%), a wider cell (where the site was the same) by 0.006 eV (0.4%), and more held layers by 0.03 eV (1.7%), where the percentages are of those energies' mean size. The clean slab has no moment in rev-vdW-DF2, but r²SCAN+rVV10 has a magnetic state that is 2 meV an atom lower, which isn't used.", "method": "Plane-wave PAW DFT in our DFT code. rev-vdW-DF2 made the structures and vibrations, from starts that learned potentials proposed, and r²SCAN+rVV10, optB88-vdW and RPBE are single points on those structures. optB88-vdW is close kin to rev-vdW-DF2, so their agreement shows little. RPBE has no dispersion, so it binds large fragments too weakly, to the slab and to each other. A star marks what is adsorbed. Energies are electronic, with no zero-point energy unless they say so. PET-MAD ran with D3 dispersion. The slab is Rh120, with its lowest 60 atoms held, in a cell of 1.78 nm² by 30 Å, with a dipole correction. Its k-mesh is 2×2 shifted for structures and 2×2 shifted for energies, which are extrapolated from a Gaussian smearing of 0.2 eV. Each energy had a search for lower electronic states. rev-vdW-DF2's also tested for a magnet, and the other methods have spin only where it found one. In a bond or a structure the slab's atoms are marked (s) and the layer's (l), and z is from the slab's highest atom under the layer alone. Atoms count as bonded within 1.22 times the sum of their covalent radii plus 0.1 Å, and hollows of different stacking aren't told apart. Wavenumbers are with the slab held still, so by the reduced mass the stretch of a bond to one of its atoms is too low, by up to about half where that atom is much the lighter. The layer is held still too, so the stretch of a heavy atom's bond to one of its light atoms can be several times too low. The layer's copies are spectators, and whatever the equation names is added to them. Every structure has that same count, which stay whole on the slab but are arranged anew, and its energy is taken against the layer alone, as its own search arranged it, which needn't be the lowest way. What is added can squeeze the spectators into the rest of a small cell, which can cost more than on a wide face at this coverage. Only a metal atom that is added, bare or in a complex, may bond to spectators, and not if one of its ligands is their like. Any other bond to one counts as another species, and so as another step. Whether such a layer would form, or last at a process's temperature, isn't tested here. Each reactant and product is at its lowest found, in a cell of its own with the whole layer. But Rh(acac)3* was sought by landing the free molecule, so a lower form may lie behind a barrier. A path may pass through such a form, and the values still count from the given one.", "the_layer_alone_in_rev-vdW-DF2": {"copies_by_their_bonds": {"H to 2 Rh": 10, "H to 3 Rh": 8}}, "search": "The learned potential PET-MAD began 64 scans, tried tops in 96 further arrangements of the spectators, and refined the lowest. DFT tried 2 of its lowest paths, and a lower one may exist. Moves between sites, of the spectators too, are taken to be faster than the step.", "known_errors": ["Against 15 barriers of small molecules on Ru, Rh, Ir and NiAl, derived from measurements (three are those of functionals that match molecular beams, one of them RPBE), the mean absolute error was 0.41 eV (46% of the mean size) in rev-vdW-DF2, 0.50 (55%) in r²SCAN+rVV10, 0.35 (39%) in optB88-vdW and 0.16 (18%) in RPBE. On average rev-vdW-DF2 put the 7 from the gas 0.56 eV (77%) too low, the 5 splittings on the surface 0.29 eV (31%) too low and the 3 recombinations 0.28 eV (22%) too high. In rev-vdW-DF2, 29 differences between them of over 0.2 eV (0.87 on average) were 58% off, and 86% had the right sign. So rev-vdW-DF2 missed our pass mark (0.2 eV and 25%, with differences under 50% off and 85% right in sign). RPBE met it. Trends between faces are barely tested. No measured case had a halogen, a precursor or a large ligand, or was on Mo or a silicide.", "In all 26 whole reactions that were checked against tabulated enthalpies (of metal halides, carbonyls and RuO₄), all four methods put the way from the gaseous precursor to the film too far uphill, by a mean 1.6 to 1.9 eV a molecule (47% to 57% of the mean size). Their spread doesn't show this error, and how it's shared among the steps is unknown.", "That check is of clean faces. Among spectators only two values were checked, water's binding among O on Ru and CO's barrier to burning among O on Rh (with 0.44 of a layer, against the measured 0.5), and the mean absolute error was 0.18 eV (20% of the mean size) in rev-vdW-DF2, 0.33 (37%) in r²SCAN+rVV10, 0.18 (21%) in optB88-vdW and 0.27 (30%) in RPBE. These are too few for a pass.", "A lower arrangement may exist. A fragment that is no step's reactant has seldom had such a start.", "Of 161 random states and tops on covered faces, a search twice as long from another seed found one lower by over 0.1 eV for 29 (18%), by 1.12 eV at most, and only a higher one for 25. It found one for 1 of the 2 that had none.", "In 14 random cases with no spin in the narrower cells, VASP's r²SCAN+rVV10 gave the saddles' heights over their two ends within 0.008 eV of this program's on average (1.0% of their mean size), and 0.04 eV at worst."], "outcome": "On the lowest proposed path DFT couldn't converge this step's saddle, so the barrier is only an estimate, which may be too high or too low. The top is no stationary point: DFT relaxed it with its reacting coordinates held where PET-MAD's path was highest, and with springs on any other bond within the adsorbate that was about to part. Its distances from the slab were held too, as a first relaxation slid away from that point or was otherwise unsound. ", "top_above_the_reactants_eV": {"clean": {"r²SCAN+rVV10": 1.63, "optB88-vdW": 1.59, "RPBE": 2.12}}, "in_rev-vdW-DF2": {"apart": {"Rh(acac)3*": "C to 1 Rh (×3); O to 1 Rh", "H*": "H to 2 Rh"}, "at_the_top": {"bonds_to_the_slab_Å": {"C22–Rh(s)": [2.23], "C34–Rh(s)": [2.21], "O35–Rh(s)": [2.02], "C36–Rh(s)": [2.14], "C38–Rh(s)": [2.21]}, "own_bonds_Å": {"C2–C6": 1.51, "Rh1–O7": 1.99, "C6–O7": 1.29, "C6–C8": 1.4, "C8–C10": 1.4, "C10–C11": 1.51, "Rh1–O15": 2.01, "C10–O15": 1.28, "C16–C20": 1.5, "Rh1–O21": 2.01, "C20–O21": 1.26, "C20–C22": 1.45, "C22–C24": 1.45, "C24–C25": 1.5, "Rh1–O29": 1.98, "C24–O29": 1.27, "C30–C34": 1.51, "C34–O35": 1.35, "C34–C36": 1.48, "C36–C38": 1.44, "C38–C39": 1.5, "C38–O43": 1.35}, "bader_charge_e": -0.22, "bader_charges_e": {"Rh1": 1.02, "C2": 0.02, "C6": 0.73, "O7": -1.06, "C8": -0.06, "C10": 0.75, "C11": 0.02, "O15": -1.06, "C16": 0.0, "C20": 0.81, "O21": -1.05, "C22": -0.15, "C24": 0.77, "C25": 0.01, "O29": -1.06, "C30": 0.02, "C34": 0.54, "O35": -1.02, "C36": -0.1, "C38": 0.54, "C39": 0.03, "O43": -1.09}, "work_function_eV": {"the_layer_alone": 5.7, "with_it": 4.29}, "moment_of_the_cell_μB": 0.78, "wavenumbers_cm-1": "10i 29 34 42 53 56 58 75 81 91 95 108 113 126 136 151 157 161 165 172 179 190 203 207 217 240 240 251 258 265 276 285 298 317 318 327 362 402 402 431 436 438 449 490 498 516 530 583 583 587 593 637 646 664 670 770 816 838 840 885 919 928 936 946 947 983 985 990 994 998 998 1003 1010 1012 1016 1017 1079 1103 1139 1188 1202 1208 1259 1281 1312 1340 1342 1345 1347 1349 1350 1366 1380 1396 1403 1404 1405 1409 1416 1420 1421 1424 1426 1427 1438 1443 1463 1502 1512 1523 2768 2895 2927 2928 2932 2948 2955 2957 2992 2995 2999 3003 3007 3013 3018 3030 3039 3040 3053 3056 3109 3389", "to_the_nearest_spectators_Å": ["H27–H(l) 2.24", "H18–H(l) 2.27", "H28–H(l) 2.35"]}}, "notes": ["Some of the clean face's values are from a cell of another width."], "doubts": ["Some of these results are doubtful; see the notes after them."], "notes_on_the_results": {"doubts": ["The top has a moment, but r²SCAN+rVV10 would make the whole slab a magnet. So that method ran without spin, and its energy includes rev-vdW-DF2's change with spin, of -0.07 eV.", "The clean face's top has a moment, but r²SCAN+rVV10 would make the whole slab a magnet. So that method ran without spin, and its energy includes rev-vdW-DF2's change with spin, of -0.08 eV.", "On the clean face, past the top the new bond has formed, but the products are still joined. DFT didn't follow the rest of the way, so the barrier may be too low."]}, "run_times": ["a search for a fragment's layers with the learned potential PET-MAD (162 atoms): 3,652 s on 16 vCPUs (AMD EPYC).", "anneals by molecular dynamics, and relaxations with a learned potential, and not DFT (138 atoms): 184 s on one shared H100.", "relaxations with a learned potential, and not DFT (138 atoms): 1 s on one shared H100.", "rev-vdW-DF2 relaxation of a slab in our DFT code, 4 runs (138 atoms): 109 to 447 s each on 16 vCPUs (AMD EPYC, Intel Xeon).", "rev-vdW-DF2 single point on a slab in our DFT code, with a search for lower electronic states, 5 runs (138 to 182 atoms): 195 to 1,341 s each on 16 vCPUs (AMD EPYC, Intel Xeon).", "a search for a fragment's poses with the learned potential PET-MAD (163 atoms): 2,488 s on 16 vCPUs (AMD EPYC).", "a search for a step's saddles with the learned potential PET-MAD, 2 runs (164 to 182 atoms): 9,111 to 14,194 s each on 16 vCPUs (Intel Xeon).", "a search for a fragment's poses among spectators with the learned potential PET-MAD (181 atoms): 1,190 s on 16 vCPUs (AMD EPYC).", "rev-vdW-DF2 search for a saddle and its ends in our DFT code, with the learned potential PET-MAD choosing the steps (182 atoms): 14,185 s on 16 vCPUs (Intel Xeon).", "r²SCAN+rVV10 single point on a slab in our DFT code, with a search for lower electronic states, 2 runs (138 to 182 atoms): 409 to 582 s each on 16 vCPUs (Intel Xeon).", "optB88-vdW single point on a slab in our DFT code, with a search for lower electronic states, 2 runs (138 to 182 atoms): 137 to 866 s each on 16 vCPUs (Intel Xeon).", "RPBE single point on a slab in our DFT code, with a search for lower electronic states, 2 runs (138 to 182 atoms): 61 to 973 s each on 16 vCPUs (AMD EPYC, Intel Xeon).", "rev-vdW-DF2 relaxation of a held top in our DFT code, with the learned potential PET-MAD choosing the steps (182 atoms): 1,151 s on 16 vCPUs (Intel Xeon).", "rev-vdW-DF2 force constants of an adsorbate by finite differences in our DFT code, 8 runs (182 atoms): 2,812 to 12,153 s each on 16 vCPUs (AMD EPYC, Intel Xeon)."]}